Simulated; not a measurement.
{"formula": "Ag2RhF6", "space_group": "P4_2/mnm", "property": "magnetic moments under pressure", "method": {"name": "r²SCAN, from cells of slightly less and more volume with the shape and atoms relaxed, at 0 K", "program": "dft", "known_error": "In our tests of r²SCAN on three strongly magnetic metals, the net moment's fall with pressure was within 12% of the measured one in two of them, but three times too small in YFe₂, and in 29 crystals whose d ln m/d ln V was 1 or more, another meta-GGA found no magnetic order in half, and typically differed by a factor of two in the rest."}, "notes": ["The remaining notes are on the crystal's structure and ground state.", "Without a U, r²SCAN can turn an insulating oxide or halide with moments into a metal.", "r²SCAN can give a metal moments that are too large, or that the real one lacks, and can choose the wrong order."], "caution": "Some of these results are doubtful; see the notes after them.", "structure": {"cell": {"a": 5.062, "c": 10.425}, "sites": [["Ag", "4e", 0, 0, 0.3369], ["Rh", "2a", 0, 0, 0], ["F", "4f", 0.2708, 0.2708, 0], ["F", "8j", 0.3196, 0.3196, 0.3592]], "relaxed_in": "r²SCAN", "starting_structure": "a calculated one from the Open Quantum Materials Database"}, "values": {"log_moment_slope_with_log_volume": 0.18, "hydrostatic_bulk_modulus_GPa": 49.2}, "ground_state": {"method": "r²SCAN", "program": "dft", "energy_above_hull_meV_per_atom": 0, "magnetic_order": "ferromagnetic"}, "notes_on_the_results": {"notes": ["With 2% less and more volume (steps of 0.02 in ln V), and the shape and atoms relaxed, in the same magnetic order, the pressure changes by +1.08 and −0.88 GPa, which is a bulk modulus of 49.2 GPa. Each 1% of volume changes a by 0.49% and c by 0.03%.", "The integral of the spin density's size, which is 0.12 μB per atom, changes by −0.26% when squeezed and by +0.47% when stretched, so d ln m/d ln V is 0.18. The net moment doesn't change.", "Its elastic constants didn't settle whether the structure is mechanically stable, and these results are for it with its symmetry kept.", "The remaining notes are on the crystal's structure and ground state.", "The ground state leaves out spin–orbit coupling, which is strong on Rh, and can change or remove the moments, and with them the order and any gap."]}, "run_times": {"this_property": ["r²SCAN relaxation in a fixed cell, 7 runs (18 atoms, 384 k-points, spin-polarised): from 22 s (1 step) to 49 s (4 steps) on 16 vCPUs (AMD EPYC), summing to 4.2 min."]}}